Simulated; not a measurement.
{"formula": "C16H18O4", "space_group": "P2_1/c", "property": "spin–orbit splittings at the band edges", "method": {"name": "r²SCAN with spin–orbit coupling", "program": "dft", "known_error": "In our tests on 11 semiconductors with no atom heavier than tellurium, r²SCAN's split-off energies were typically 5% under the measured ones (in Carrier and Wei, arXiv:cond-mat/0403409), while its gaps are usually too narrow, and its spin splittings have had only one test against measurement (Sakano et al., arXiv:1205.3005)."}, "notes": ["The bands, and so the gap, were made self-consistent with spin–orbit coupling, with no atom moved.", "The crystal has an inversion, which with time reversal keeps every level twofold, so no band's spins are split.", "Coordinates of k are in the reciprocal axes of the conventional cell.", "The remaining notes are on the crystal's structure and ground state.", "In a crystal of molecules, the gap in r²SCAN+rVV10 was typically 35 to 45% narrower than by G₀W₀ in our tests."], "values": {"r²SCAN_gap_without_the_coupling_eV": 3.6, "r²SCAN_gap_with_the_coupling_eV": 3.6, "valence_top_at": "Γ", "conduction_bottom_at": "zone-boundary point k = (0.5, 0, 0)", "valence_spin_splitting_meV": 0, "valence_spin_splitting_coefficient_α_eV_Å": 0, "conduction_spin_splitting_meV": 0, "conduction_spin_splitting_coefficient_α_eV_Å": 0}, "structure": {"cell": {"a": 14.924, "b": 4.929, "c": 8.976, "beta": 97.05}, "sites": [["C", "4e", 0.0289, 0.1063, 0.465], ["C", "4e", 0.1287, 0.0609, 0.5073], ["C", "4e", 0.1748, 0.6419, 0.94], ["C", "4e", 0.1763, 0.218, 0.6196], ["C", "4e", 0.2663, 0.6879, 0.983], ["C", "4e", 0.267, 0.1727, 0.6654], ["C", "4e", 0.3124, 0.5313, 0.0972], ["C", "4e", 0.4491, 0.7287, 0.5829], ["H", "4e", 0.0051, 0.2806, 0.2665], ["H", "4e", 0.0107, 0.1951, 0.0077], ["H", "4e", 0.1401, 0.7324, 0.3516], ["H", "4e", 0.1421, 0.1212, 0.1726], ["H", "4e", 0.2998, 0.6525, 0.4283], ["H", "4e", 0.3032, 0.2049, 0.2537], ["H", "4e", 0.4193, 0.5297, 0.5995], ["H", "4e", 0.4495, 0.7354, 0.9626], ["H", "4e", 0.5177, 0.733, 0.6401], ["O", "4e", 0.0029, 0.0957, 0.3073], ["O", "4e", 0.4015, 0.5627, 0.1494]], "relaxed_in": "r²SCAN+rVV10", "starting_structure": "a measured one from the Crystallography Open Database"}, "ground_state": {"method": "r²SCAN+rVV10", "program": "dft", "energy_above_hull_meV_per_atom": 195, "magnetic_order": "none"}, "notes_on_the_results": {"notes": ["Without the coupling, neither edge is a threefold level that lies clear of the other bands, so no split-off energy is given.", "The remaining notes are on the crystal's structure and ground state.", "Its volume ends 6% smaller than in the measured structure from which it began. The calculation leaves out thermal and zero-point expansion."]}, "run_times": {"this_property": ["r²SCAN single point, 2 runs (76 atoms): 16 s (18 k-points) and 25 s (60 k-points) on 16 vCPUs (Intel Xeon).", "r²SCAN single point with band energies, 2 runs (76 atoms, 18 k-points): 18 s (bands at 61 k-points) and 18 s (bands at 16 k-points) on 16 vCPUs.", "r²SCAN+SOC single point with band energies (76 atoms, 18 k-points, with a search for the band edges over many further k-points): 15 s on 16 vCPUs (AMD EPYC).", "Together these used 25 vCPU-minutes."]}}